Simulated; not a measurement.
{"material": "Y(0001) on Ta₂C(01−11) (anti-CdI₂ structure)", "family": "metal films on conducting carbides and nitrides", "design": {"metal": "Y(0001)", "substrate": "Ta2C(01-11)"}, "interface": "Y(0001) on Ta₂C(01−11) (anti-CdI₂ structure)", "metal_structure": "hcp", "model": "A clean film on a clean face, at 0 K. It is strained to a common cell with at least six of its atoms to a layer, and never to a smaller one or a multiple of that, even where the two lattices match, so it usually meets the face at many different sites. The work of adhesion is the work to part them, or twice the metal's surface energy if that is less. The contact angle follows from it by the Young–Dupré equation.", "method": "r²SCAN+rVV10 with PAW at 450 eV, in the DFT code. The learned potential PET-MAD searched for the face's reconstruction and the film's placing, and DFT relaxed the lowest that it found, with the ceramic's lower half held and the film's outer layers rigid. There is no dipole correction. Each material's crystal and surface energy, and an insulator's band edges, were calculated once beforehand, and aren't among this design's timed runs.", "check_against_measurements": {"summary": "The work of adhesion was compared with published wetting, mostly read at second hand (Samsonov 1980, Xiao 1996, Nicholas 1998, Frage 2002, and others). Nearly all is of liquid drops, whose works were divided by 0.78, the median ratio of the liquids' measured tensions to the calculated surface energies. Only six pairs on these crystals were scored, too few for a verdict. Changes between Ag, Cu, Co and Ni on TiN were 0.89 J/m² off, against 1.68 for predicting none. The one change of substrate was 2.7 J/m² off, against a single doubtful angle for Co on ZrN, so the least change is supported only for a change of metal. On TiN and TiC, Ag, Cu, Co and Sn came out 0.5 to 1.2 J/m² too high. Pairs that reacted in the laboratory or were disputed were left out, though some are allowed here, such as Co on TiC. The angle was not scored, and the height is unchecked. Those six are all on the rock salt structure. Two that were found later, Cu on Mo₂C and Ag on Ti₂SnC, were missed by 0.1 and 0.2 J/m². The second was calculated to wet fully, so its value is just twice silver's surface energy. The other structures are unchecked, as are films of Sb, Bi and compounds.", "properties": {"work of adhesion": {"bar": "missed, with an error in a change of 1.30 J/m² where at most 0.45 was allowed, on 4 independent changes where 8 were needed", "least_change_taken_as_resolved": "1.5 J/m²"}}}, "work_of_adhesion_J_per_m2": 2.42, "work_to_part_J_per_m2": 2.99, "work_to_part_before_sides_relax_J_per_m2": 3.26, "work_to_part_by_PET_MAD_J_per_m2": 2.69, "given_back_as_sides_relax_J_per_m2": {"film": 0.19, "ceramic": 0.08}, "contact_angle_degrees": 0, "metal_surface_energy_J_per_m2": 1.21, "ceramic_surface_energy_mean_of_both_faces_J_per_m2": 3.0, "first_layer_above_highest_ceramic_atom_angstrom": 2.47, "first_layer_to_nearest_ceramic_atom": {"Y–Ta": {"least_angstrom": 2.97, "mean_angstrom": 3.0, "film_atoms": 6, "film_atoms_near_the_least": 6, "near_means_within_angstrom": 0.35}, "Y–C": {"least_angstrom": 2.6, "mean_angstrom": 3.02, "film_atoms": 6, "film_atoms_near_the_least": 4, "near_means_within_angstrom": 0.35}}, "in_the_top_angstrom_of_a_cell_of_the_bare_face": "1 C and 2 Ta", "area_angstrom2": 69.7, "film_principal_strains": [0.0213, -0.0228], "angle_as_laid_between_film_shortest_in_plane_bond_and_face_shortest_repeat_degrees": 31.1, "k_mesh": [4, 2, 1], "crystals": ["Ta₂C is indexed in P-3m1, with a = 3.103 Å, c = 4.933 Å, as DFT relaxed it. It started from the Crystallography Open Database's entry 8101059, which PET-MAD relaxed first."], "structure_relaxed_by_PET_MAD": {"cell_angstrom": [[-6.206, 0.0, 0.0], [0.0, -11.234, 0.0], [0.0, 0.0, 29.538]], "elements": ["Ta", "Ta", "Ta", "Ta", "C", "C", "C", "C", "Ta", "Ta", "Ta", "Ta", "Ta", "Ta", "Ta", "Ta", "C", "C", "C", "C", "Ta", "Ta", "Ta", "Ta", "Ta", "Ta", "Ta", "Ta", "C", "C", "C", "C", "Ta", "Ta", "Ta", "Ta", "Ta", "Ta", "Ta", "Ta", "C", "C", "C", "C", "Ta", "Ta", "Ta", "Ta", "Y", "Y", "Y", "Y", "Y", "Y", "Y", "Y", "Y", "Y", "Y", "Y", "Y", "Y", "Y", "Y", "Y", "Y", "Y", "Y", "Y", "Y", "Y", "Y"], "positions_angstrom": [[-3.102, -4.563, 5.564], [-6.205, -4.563, 5.564], [-1.551, -10.181, 5.564], [-4.654, -10.181, 5.564], [-4.654, -3.072, 5.5], [-1.551, -3.072, 5.5], [-3.103, -8.689, 5.5], [-6.205, -8.689, 5.5], [-3.103, -1.592, 5.847], [-6.206, -1.592, 5.847], [-1.551, -7.21, 5.847], [-4.654, -7.21, 5.847], [-4.654, -3.292, 7.819], [-1.552, -3.292, 7.819], [-3.103, -8.91, 7.819], [-0.0, -8.91, 7.819], [-3.103, -1.761, 7.987], [-0.0, -1.761, 7.987], [-1.551, -7.378, 7.987], [-4.654, -7.378, 7.987], [-4.654, -0.232, 8.174], [-1.551, -0.232, 8.174], [-3.103, -5.849, 8.174], [0.0, -5.849, 8.174], [-3.085, -2.002, 10.191], [0.029, -1.998, 10.168], [-1.583, -7.611, 10.171], [-4.673, -7.615, 10.192], [-4.629, -0.468, 10.384], [-1.519, -0.469, 10.383], [-3.131, -6.083, 10.39], [-0.034, -6.084, 10.388], [-4.687, -4.583, 10.516], [-1.594, -4.565, 10.517], [-3.075, -10.202, 10.507], [-6.169, -10.182, 10.507], [-4.611, -0.591, 12.557], [-1.46, -0.621, 12.518], [-3.153, -6.21, 12.574], [-6.3, -6.241, 12.528], [-4.73, -4.739, 12.768], [-1.644, -4.698, 12.78], [-3.033, -10.359, 12.758], [0.085, -10.316, 12.77], [-3.217, -3.213, 12.84], [-0.072, -3.273, 12.792], [-1.487, -8.891, 12.778], [-4.546, -8.838, 12.825], [-5.878, -9.788, 15.324], [-8.586, -7.657, 15.426], [-5.482, -13.246, 15.431], [-8.975, -11.283, 15.208], [-5.012, -16.819, 15.241], [-8.119, -15.453, 15.346], [-6.512, -11.394, 18.326], [-9.608, -9.531, 18.282], [-6.399, -15.176, 18.388], [-9.532, -13.287, 18.281], [-6.427, -7.596, 18.301], [-9.516, -16.975, 18.39], [-5.467, -9.508, 21.196], [-8.57, -7.636, 21.196], [-5.467, -13.253, 21.196], [-8.57, -11.38, 21.196], [-5.467, -16.997, 21.196], [-8.57, -15.125, 21.196], [-6.502, -11.38, 24.038], [-9.604, -9.508, 24.038], [-6.502, -15.125, 24.038], [-9.604, -13.253, 24.038], [-6.502, -7.636, 24.038], [-9.604, -16.997, 24.038]]}, "structure_relaxed_by_DFT": {"cell_angstrom": [[-6.206, 0.0, 0.0], [0.0, -11.234, 0.0], [0.0, 0.0, 29.538]], "elements": ["Ta", "Ta", "Ta", "Ta", "C", "C", "C", "C", "Ta", "Ta", "Ta", "Ta", "Ta", "Ta", "Ta", "Ta", "C", "C", "C", "C", "Ta", "Ta", "Ta", "Ta", "Ta", "Ta", "Ta", "Ta", "C", "C", "C", "C", "Ta", "Ta", "Ta", "Ta", "Ta", "Ta", "Ta", "Ta", "C", "C", "C", "C", "Ta", "Ta", "Ta", "Ta", "Y", "Y", "Y", "Y", "Y", "Y", "Y", "Y", "Y", "Y", "Y", "Y", "Y", "Y", "Y", "Y", "Y", "Y", "Y", "Y", "Y", "Y", "Y", "Y"], "positions_angstrom": [[-3.102, -4.563, 5.564], [-6.205, -4.563, 5.564], [-1.551, -10.181, 5.564], [-4.654, -10.181, 5.564], [-4.654, -3.072, 5.5], [-1.551, -3.072, 5.5], [-3.103, -8.689, 5.5], [-6.205, -8.689, 5.5], [-3.103, -1.592, 5.847], [-6.206, -1.592, 5.847], [-1.551, -7.21, 5.847], [-4.654, -7.21, 5.847], [-4.654, -3.292, 7.819], [-1.552, -3.292, 7.819], [-3.103, -8.91, 7.819], [-0.0, -8.91, 7.819], [-3.103, -1.761, 7.987], [0.0, -1.761, 7.987], [-1.551, -7.378, 7.987], [-4.654, -7.378, 7.987], [-4.654, -0.232, 8.174], [-1.551, -0.232, 8.174], [-3.103, -5.849, 8.174], [0.0, -5.849, 8.174], [-3.103, -2.002, 10.169], [0.014, -2.001, 10.155], [-1.566, -7.614, 10.163], [-4.655, -7.613, 10.168], [-4.639, -0.459, 10.359], [-1.532, -0.459, 10.342], [-3.117, -6.073, 10.365], [-0.019, -6.073, 10.356], [-4.678, -4.558, 10.509], [-1.58, -4.55, 10.52], [-3.079, -10.178, 10.496], [-6.176, -10.166, 10.506], [-4.616, -0.592, 12.534], [-1.476, -0.612, 12.461], [-3.146, -6.208, 12.547], [-6.277, -6.238, 12.487], [-4.716, -4.726, 12.762], [-1.622, -4.693, 12.768], [-3.041, -10.35, 12.747], [0.069, -10.311, 12.753], [-3.187, -3.181, 12.83], [-0.054, -3.236, 12.785], [-1.5, -8.859, 12.786], [-4.564, -8.811, 12.79], [-5.835, -9.81, 15.282], [-8.649, -7.717, 15.414], [-5.491, -13.274, 15.422], [-8.913, -11.413, 15.166], [-5.061, -16.847, 15.197], [-8.164, -15.501, 15.31], [-6.479, -11.407, 18.305], [-9.585, -9.57, 18.237], [-6.365, -15.184, 18.317], [-9.492, -13.312, 18.23], [-6.411, -7.627, 18.248], [-9.497, -17.026, 18.32], [-5.458, -9.524, 21.119], [-8.561, -7.651, 21.119], [-5.458, -13.269, 21.119], [-8.561, -11.396, 21.119], [-5.458, -17.013, 21.119], [-8.561, -15.141, 21.119], [-6.493, -11.396, 23.961], [-9.596, -9.524, 23.961], [-6.493, -15.141, 23.961], [-9.596, -13.269, 23.961], [-6.493, -7.652, 23.961], [-9.596, -17.013, 23.961]]}, "work_of_adhesion_is_capped": "The calculated work to part is larger than the metal's own work of cohesion, so the work of adhesion is the latter. The work to part is the interface's, and a margin of under about 0.1 J/m² doesn't settle which would break first.", "run_times": ["search of a film's placings with PET-MAD (72 atoms): 42 s on 16 vCPUs (AMD EPYC).", "r²SCAN+rVV10 relaxation of a slab, 5 runs (24 to 72 atoms): 15 to 134 s each on 16 vCPUs (AMD EPYC, Intel Xeon)."]}